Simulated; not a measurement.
{"formula": "TaNbO5", "space_group": "Pnma", "property": "large polarons", "method": {"name": "r²SCAN, by Fröhlich's model and Feynman's solution of it, from the band masses, the Born charges and the vibrations at Γ", "program": "dft", "known_error": "In our tests on six simple semiconductors and halides, the electrons' coupling lay within 20% of the value that follows from measurements in five (listed by Devreese, arXiv:cond-mat/0004497) and was half of it in CuCl (whose measured phonon we took from memory), and holes, edges of d or f bands and compounds of Pb, Bi or Po weren't tested."}, "notes": ["The values leave out spin–orbit coupling.", "The remaining notes are on the crystal's structure and ground state.", "Another structure of this formula, one from our own calculations in space group P-1, lies 87 meV per atom below the crystal.", "The gap in r²SCAN is typically 20 to 30% too narrow, by our tests."], "caution": "Some of these results are doubtful; see the notes after them.", "values": {"electron_frohlich_coupling": null, "electron_polaron_binding_meV": null, "electron_polaron_mass_m_e": null, "hole_frohlich_coupling": null, "hole_polaron_binding_meV": null, "hole_polaron_mass_m_e": null, "mean_longitudinal_polar_phonon_meV": null}, "structure": {"cell": {"a": 12.286, "b": 5.707, "c": 7.137}, "sites": [["Ta", "4c", 0.1552, 0.25, 0.4679], ["Nb", "4c", 0.4448, 0.25, 0.6501], ["O", "4a", 0, 0, 0], ["O", "4c", 0.0772, 0.25, 0.6899], ["O", "4c", 0.3037, 0.25, 0.5183], ["O", "8d", 0.1198, 0.511, 0.3323]], "relaxed_in": "r²SCAN", "starting_structure": "a calculated one from the Materials Project"}, "ground_state": {"method": "r²SCAN", "program": "dft", "energy_above_hull_meV_per_atom": 89, "magnetic_order": "none"}, "notes_on_the_results": {"notes": ["A vibration at Γ is too near zero to tell whether the crystal would distort. It lies at 17i cm⁻¹, and its kinetic energy is 63% O and 30% Ta. The model can't be solved with that vibration. ε∞, which doesn't depend on the vibrations, is 4.04."]}, "run_times": {"this_property": ["r²SCAN DFPT Γ-point phonons, permittivity and Born charges with their ground state (28 atoms, 36 k-points, further k-points of its own for the field's response): 1.8 min on 16 vCPUs (AMD EPYC).", "r²SCAN single point with band energies, 2 runs (28 atoms, 16 k-points, bands at 56 k-points): 11 s each on 16 vCPUs (AMD EPYC).", "r²SCAN single point with band energies, 5 runs (28 atoms, 16 k-points): from 14 s (bands at 1 k-point) to 19 s (bands at 10 k-points) on 4 vCPUs (AMD EPYC), summing to 84 s.", "Together these used 39 vCPU-minutes."]}}